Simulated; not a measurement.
{"formula": "KCuHfF7", "space_group": "Cmcm", "property": "magnetic ground state among collinear orders", "method": {"name": "r²SCAN+U (U = 3 eV on Cu)", "program": "dft", "known_error": "It can choose the wrong order, or give one to a crystal that really has none, and on three antiferromagnets of divalent Cu in our tests, r²SCAN with a U made the strongest coupling 1.3 to 1.9 times the measured one. Its competing phases and elements may have used any of our builds. Put on one zero, their energies agreed within 0.13 meV per atom in nine of ten, but about one magnetic run in fifty ended in another state."}, "notes": ["The moments are spins alone, and a site's is that within a sphere whose radius is about 0.4 of its atom's shortest bond.", "A label such as F3 counts that element's sites, in the structure's order.", "The values with spin–orbit coupling rest on a further run, with no atom moved and the spins started along c. All the others leave it out.", "In our tests on five chlorides and bromides, the gap in r²SCAN with a U was up to 1.5 eV too narrow. We have tested no fluoride, whose gap may be several eV too narrow."], "caution": "Some of these results are doubtful; see the notes after them.", "structure": {"cell": {"a": 8.252, "b": 12.728, "c": 10.053}, "sites": [["K", "8g", 0.2371, 0.0985, 0.25], ["Cu", "8f", 0, 0.1351, 0.5705], ["Hf", "8f", 0, 0.3663, 0.0693], ["F", "4a", 0, 0, 0], ["F", "4c", 0, 0.921, 0.25], ["F", "8f", 0, 0.2074, 0.1125], ["F", "8f", 0, 0.2787, 0.6139], ["F", "8f", 0, 0.4744, 0.6127], ["F", "8g", 0.1407, 0.3662, 0.25], ["F", "16h", 0.233, 0.373, 0.0139]], "relaxed_in": "r²SCAN+U (U = 3 eV on Cu)", "starting_structure": "a measured one from the Crystallography Open Database"}, "values": {"magnetic_order": "antiferromagnetic", "kind_of_order_is_decided_in_this_method": true, "net_moment_μB_per_formula_unit": 0.0, "site_moments_μB": {"Cu": [0.8, -0.8], "F3": [0.03, -0.03], "F4": [0.05, -0.05]}, "with_spin_orbit": {"sizes_of_spin_moments_μB": {"Cu": 0.8}}, "without_it_on_the_same_k_points": {"sizes_of_spin_moments_μB": {"Cu": 0.8}}, "list_of_orders": [{"order": "spins opposed in all of the Cu–Cu pairs at 3.61 Å, all at 3.73 Å and half at 5.25 Å", "energy_meV_per_magnetic_atom": -27}, {"order": "spins opposed in all of the Cu–Cu pairs at 3.61 Å, all at 3.73 Å and none at 5.25 Å", "energy_meV_per_magnetic_atom": -27}, {"order": "the ground state's order (spins opposed in all of the Cu–Cu pairs at 3.61 Å, all at 3.73 Å and all at 5.25 Å)", "energy_meV_per_magnetic_atom": -27}, {"order": "spins opposed in none of the Cu–Cu pairs at 3.61 Å, all at 3.73 Å and half at 5.25 Å", "energy_meV_per_magnetic_atom": -22}, {"order": "parallel spins", "energy_meV_per_magnetic_atom": 0}]}, "ground_state": {"method": "r²SCAN+U", "program": "dft", "energy_above_hull_meV_per_atom": 1}, "notes_on_the_results": {"notes": ["By their coarse meshes of k-points, the list's energies can be several meV off.", "Spins are opposed in all of the Cu–Cu pairs at 3.61 Å and in all at 3.72 Å. The spins form alternating (001) layers, 1.4 to 3.6 Å apart. The pairs that F bridges at over 140° are Cu–F–Cu at 3.72 Å (180°), all opposed.", "This is the lowest state found from 14 collinear starts. The list's distances and energies, per Cu, are from rougher runs with fewer k-points, on the structure relaxed from parallel spins. With the two compared states relaxed and with the full k-points, this state lies 28 meV per Cu below parallel spins. The list leaves out further states, from −22 up.", "The electrons with a U may settle in several states, and this is the lowest that a search found in this cell."]}}